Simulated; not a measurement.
{"formula": "Tl2Ti4O9", "space_group": "C2/m", "property": "relaxed structure and formation energy", "method": {"name": "r²SCAN", "program": "our DFT code", "known_error": "On oxides and halides in our tests, it missed measured formation enthalpies by 0.07 eV per atom and volumes by 1% on average. Its competing phases and elements may have used one too. Put on one zero, their energies agreed within 0.13 meV per atom in nine of ten, but about one magnetic run in fifty ended in another state."}, "notes": ["A learned potential took the relaxation's first steps, and DFT finished it. No distortion of lower symmetry was looked for, except any that an order of spins or orbitals brings, so the crystal may be unstable against one.", "The values with spin–orbit coupling rest on a further run, with no atom moved. All the others leave it out. In our tests on six compounds, our DFT code and VASP differed by 0.01 eV per atom on average in the coupling's effect on the formation energy.", "The hull is built from a list of measured and predicted phases of these elements, in the same method. Most of those were relaxed by a learned potential and then loosely by DFT, which in a few left the potential's cell as it was.", "In our tests the cohesive energies of 22 transition metals missed by 0.4 eV per atom on average, and a compound carries its elements' errors in proportion.", "Without spin–orbit coupling, which lowers free atoms of Tl, Pb, Bi and Po, the cohesive energy is too high.", "A label such as Tl1 counts that element's sites, in the structure's order.", "The formation energy is relative to hcp Tl, ω-Ti (lower in r²SCAN than its usual form) and O₂ molecules.", "Our list of phases has no other structure of this formula, so none was compared.", "In a wide-gap oxide of Ti, V, Nb, Ta, Mo or W, the gap in r²SCAN is typically 0 to 15% below the measured edge of absorption, by our tests."], "structure": {"cell": {"a": 19.281, "b": 3.764, "c": 12.091, "beta": 106.79}, "sites": [["Tl", "4i", 0.0108, 0, 0.3211], ["Tl", "4i", 0.0836, 0, 0.086], ["Ti", "4i", 0.2545, 0, 0.8326], ["Ti", "4i", 0.2961, 0, 0.6033], ["Ti", "4i", 0.3349, 0, 0.377], ["Ti", "4i", 0.371, 0, 0.1376], ["O", "4i", 0.156, 0, 0.8561], ["O", "4i", 0.1948, 0, 0.6418], ["O", "4i", 0.2314, 0, 0.4222], ["O", "4i", 0.2672, 0, 0.2006], ["O", "4i", 0.3152, 0, 0.9727], ["O", "4i", 0.3342, 0, 0.7575], ["O", "4i", 0.372, 0, 0.5376], ["O", "4i", 0.4092, 0, 0.3177], ["O", "4i", 0.4571, 0, 0.1236]], "relaxed_in": "r²SCAN", "before_relaxation": {"source": "a measured one from the Crystallography Open Database", "space_group": "C2/m", "cell": {"a": 18.98, "b": 3.776, "c": 12.05, "beta": 106.8}, "sites": [["Tl", "4i", 0.016, 0, 0.3312], ["Tl", "4i", 0.0829, 0, 0.0888], ["Ti", "4i", 0.2538, 0, 0.8329], ["Ti", "4i", 0.2957, 0, 0.6027], ["Ti", "4i", 0.3355, 0, 0.3762], ["Ti", "4i", 0.3728, 0, 0.138], ["O", "4i", 0.1567, 0, 0.8595], ["O", "4i", 0.1963, 0, 0.649], ["O", "4i", 0.2332, 0, 0.429], ["O", "4i", 0.2705, 0, 0.199], ["O", "4i", 0.314, 0, 0.9684], ["O", "4i", 0.3348, 0, 0.7575], ["O", "4i", 0.3745, 0, 0.5395], ["O", "4i", 0.4125, 0, 0.3195], ["O", "4i", 0.461, 0, 0.122]]}}, "values": {"formation_energy_eV_per_atom": -2.835, "energy_above_hull_meV_per_atom": 1, "cohesive_energy_eV_per_atom": 6.07, "band_gap_eV": 3.11, "gap_is_direct": false, "least_direct_gap_eV": 3.26, "density_g_per_cm3": 5.88, "volume_Å3_per_atom": 14.0, "magnetic_order": "none", "formation_energy_with_spin_orbit_eV_per_atom": -2.811, "band_gap_with_spin_orbit_eV": 3.09, "least_direct_gap_with_spin_orbit_eV": 3.25, "dimensions_of_bonding": 3, "is_polar": false, "nearest_neighbours_Å": {"Ti–O": 1.72, "Tl–O": 2.71}, "neighbours": {"Tl1": "7 O at 2.71 to 3.31 Å, 2 Ti at 3.50 Å and 1 Tl at 3.51 Å [2 more O at 3.88 Å]", "Tl2": "10 O at 2.81 to 3.45 Å and 2 Tl at 3.29 and 3.51 Å", "Ti1": "6 O (5 at 1.76 to 2.00 and 1 at 2.26 Å) [TiO₆ octahedron, uneven bonds, angles 77 to 105°]", "Ti2 and Ti3": "6 O at 1.78 to 2.21 Å [TiO₆ octahedron, uneven bonds, angles 77 to 108°]", "Ti4": "6 O (1 at 1.72, 4 at 1.96 to 2.09 and 1 at 2.34 Å) [TiO₆ octahedron, uneven bonds, angles 74 to 106°]", "O1": "3 Ti (2 at 1.96 and 1 at 2.00 Å)", "O2, O3 and O4": "4 Ti at 1.94 to 2.34 Å", "O5": "2 Ti at 1.76 and 1.97 Å (172° apart) and 2 Tl at 2.94 Å", "O6 and O7": "2 Ti at 1.80 to 2.00 Å (109 to 110° apart) and 2 Tl at 2.81 to 3.05 Å", "O8": "2 Ti at 1.78 and 2.09 Å (110° apart) and 2 Tl at 2.71 Å", "O9": "1 Ti at 1.72 Å and 6 Tl (2 at 2.98, 2 at 3.07 and 2 at 3.21 Å)"}, "shortest_distances_of_other_pairs_Å": {"Ti–Ti": 3.04}, "lowest_mixture_of_other_formulas": [{"formula": "Tl2Ti3O7", "space_group": "P2_1/m", "share_of_atoms": 0.533, "formation_energy_eV_per_atom": -2.71, "structure_is_by_analogy": true}, {"formula": "Tl2Ti6O13", "space_group": "C2/m", "share_of_atoms": 0.467, "formation_energy_eV_per_atom": -2.98, "structure_is_by_analogy": true}], "energy_above_that_mixture_meV_per_atom": 1}, "measured": ["Measured at an unlisted temperature: a = 18.980 Å, b = 3.776 Å, c = 12.050 Å and β = 106.80° (Bulletin de la Societe Chimique de France, page 1237, 1973; COD 1526894). The relaxed volume is 1.6% larger. In the measured cell, the relaxed fractional coordinates put every atom within 0.14 Å of its measured place.", "Measured: volume 13.78 Å³/atom (diffraction)."], "notes_on_the_results": {"notes": ["Through its 7 O, Tl1 shares faces with 3 Tl and 2 Ti, an edge with 1 Tl, and corners with 4 Tl and 7 Ti. Through its 10 O, Tl2 shares faces with 4 Tl and 4 Ti, edges with 3 Tl, and corners with 4 Tl and 7 Ti. Through its 6 O, each Ti shares faces with 0 to 4 Tl, edges with 3 to 6 Ti, and corners with 2 to 5 Tl and 2 to 3 Ti (Ti–O–Ti 147 to 172°).", "The relaxed crystal is itself among the listed phases, one from the Materials Project, and the Materials Project or the COD lists a sample in its space group.", "No moments survive from a start with parallel spins.", "The band gap is indirect, from a point near k = (0.96, 0.47, −0.45) to the zone-boundary point k = (1, 0, 0). The least direct gap lies at a point near k = (0.44, 0, −0.44). Here k is in the reciprocal axes of the conventional cell."]}, "run_times": {"relaxation_and_ground_state": ["Our DFT code, r²SCAN single point, 2 runs (30 atoms): 18 s (24 k-points, spin-polarised) and 22 s (20 k-points) on 4 vCPUs (Intel Xeon).", "Our DFT code, r²SCAN relaxation (30 atoms, 24 k-points, 8 steps): 79 s on 4 vCPUs (Intel Xeon Platinum 8175M).", "Our DFT code, r²SCAN relaxation (30 atoms, 120 k-points, 2 steps): 21 s on 16 vCPUs (Intel Xeon).", "Our DFT code, r²SCAN single point with band energies, 3 runs (30 atoms, 24 k-points): from 23 s (bands at 26 k-points) to 76 s (bands at 63 k-points) on 4 vCPUs (Intel Xeon), summing to 2.5 min.", "Our DFT code, r²SCAN+SOC single point with band energies (30 atoms, 20 k-points, bands at 13 k-points): 3 s on one H100 GPU.", "Together these used 24 vCPU-minutes and 3 s of an H100."]}}